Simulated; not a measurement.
{"formula": "BaMgMo2O8", "space_group": "P-3m1", "property": "point defect", "of": {"defect": "O vacancy", "site_is_one_of": [["O", "2d", "1/3", "2/3", 0.0018], ["O", "6i", 0.1626, 0.8374, 0.3199]]}, "method": {"name": "r²SCAN supercell at one k-point, searched from several starting structures in PBEsol, corrected for its size, and set against HSE06's band edges", "program": "VASP 6.6.1, with our DFT code for the band edges and the permittivity, and pydefect 0.10.1 for the correction", "known_error": "Seven anion vacancies' levels were 0.6 eV from measured ones on average; formation energies were 0.5 eV off for Schottky and Frenkel pairs, nearly all in halides, and a like calculation of neutral oxygen vacancies was 0.8 eV off."}, "notes": ["Charges from +2 to −2 were calculated, in a supercell of 72 atoms whose images lie 9.9 Å apart. There, at one mean-value k-point, away from Γ, VASP relaxed 19 defect structures with PBEsol, and then, with r²SCAN, the best at each charge that the defect held. A relaxation stops, often at its first step in the second functional, once it is predicted to gain under 4 meV more in the first or 8 meV in the second, and that gain is counted. One that runs out of steps may have up to 50 meV left. The size correction (after Kumagai and Oba) uses a static permittivity of 5 to 21 by axis.", "The remaining notes are on the crystal's structure and ground state.", "In a wide-gap oxide of Ti, V, Nb, Ta, Mo or W, the gap in r²SCAN is typically 0 to 15% below the measured edge of absorption, by our tests."], "caution": "Some of these results are doubtful; see the notes after them.", "values": {"stable_charges": null, "transition_levels": null, "formation_energy_with_fermi_level_at_valence_band_top_eV": null, "formation_energy_with_fermi_level_in_mid_gap_eV": null}, "structure": {"cell": {"a": 5.715, "c": 7.141}, "sites": [["Ba", "1a", 0, 0, 0], ["Mg", "1b", 0, 0, 0.5], ["Mo", "2d", "1/3", "2/3", 0.247], ["O", "2d", "1/3", "2/3", 0.0018], ["O", "6i", 0.1626, 0.8374, 0.3199]], "relaxed_in": "r²SCAN", "starting_structure": "a calculated one from the Alexandria database"}, "ground_state": {"method": "r²SCAN", "program": "our DFT code", "energy_above_hull_meV_per_atom": 19, "magnetic_order": "none"}, "notes_on_the_results": {"notes": ["The band edges are HSE06's, by our DFT code, 5.7 eV apart. Aligned by the mean electrostatic potential, HSE06's valence-band top lies 0.71 eV below r²SCAN's, and its conduction-band bottom 0.38 eV above r²SCAN's, whose gap is 4.61 eV with the supercell's settings. Unless it is said below, a deep level stays put while those edges move, so its depth changes by that edge's shift.", "The defect's levels aren't settled, since at a charge of +1 the whole cell rearranged. Started from the same rearrangement, the perfect supercell falls by 0.30 eV in PBEsol, so at the search's rough settings the crystal itself isn't stable.", "The study goes on without counting those runs of the defect, so none of the numbers below is settled. Started from the distortion around one of the defect's states, the perfect supercell falls by 0.29 eV in PBEsol, and each state's energy may hold a gain of that kind. As the Fermi level rises through the gap, the defect's charge goes from +2 to 0, then −1. (+2/0) lies 3.86 eV above the valence-band top and 1.85 eV below the conduction-band bottom. It takes more than one electron at once (negative U), and there the charge +1 lies 0.71 eV higher. (0/−1) lies 5.15 eV above the valence-band top and 0.55 eV below the conduction-band bottom.", "At a charge of +2, one O atom nearby moves 2.2 Å, into the empty site (so that the vacancy is then on that atom's site), and then has 1 Mo at 1.71 Å. At a charge of 0, one O atom nearby moves 2.8 Å, into the empty site (so that the vacancy is then on that atom's site), and then has 1 Mo at 1.77 Å and 1 Mg at 2.07 Å. At a charge of −1, with one unpaired electron and 80% of the atoms' spin on one Mo, one O atom nearby moves 2.8 Å, into the empty site (so that the vacancy is then on that atom's site), and then has 1 Mo at 1.86 Å, 1 Mg at 1.99 Å and 1 Ba at 2.55 Å.", "Formation energy, not settled: 0.33 eV with the Fermi level in mid-gap (−5.38 eV at the valence-band top and 1.79 eV at the conduction-band bottom), under the conditions of growth that favour the defect most, with a chemical potential, counted from the element at 0 K, of −2.43 eV for O, in equilibrium with solid MgMoO₄ from the Materials Project, solid MgO from the Materials Project and solid Mg₂Mo₃O₈ from our own calculations. Under the conditions that favour it least, it costs 1.33 eV more. Where the energy is below zero, the defect would form until it had moved the Fermi level. These energies put the crystal 19 meV per atom above its competing phases of other formulas, which is within the functional's error, so it is taken as level with them, which narrows the chemical potentials' range or fixes them.", "At a charge of −1 the defect can capture a hole from the valence-band top, which frees 5.15 eV. Its luminescence isn't settled, since its levels aren't, so these numbers are only for information. The atoms then move, by 2.6 amu^½ Å in mass-weighted distance, and give 0.97 eV to phonons, so the emission peaks at 4.18 eV. Of that relaxation, 0.47 eV is the correction for the cell's size, mostly for the ions' polarisation beyond it. The motion and its forces are only those within the cell. By the forces that set off that motion, the phonons' mean energy is 78 meV, and so the Huang–Rhys factor is 13. That makes the band 0.65 eV wide at half its height in the cold, and 0.68 eV at 300 K. The two states' parabolas cross 4.5 eV up, which is the classical barrier to capture without light. Any error in HSE06's gap passes into these energies.", "At a charge of +2 and +1 at least one starting structure didn't settle, or rearranged the whole cell, and is left out. It didn't settle on every site, so a lower one may have been missed.", "These further numbers aren't settled. Another state at a charge of +1 isn't counted, since the whole cell rearranged. If it is counted, then by r²SCAN's own states, at +2, +1, 0, −1 and −2, (+2/+1) lies 1.87 eV below the conduction-band bottom, and (+1/0) lies 1.82 eV below the conduction-band bottom. A rearranged cell's energy may include the 0.30 eV that the perfect supercell gains too.", "At a charge of +2, 0 and −1 the vacancy has moved from the site that is named to a neighbouring one, which may be of another kind. Only the nearest neighbours are listed, so longer bonds may be left out."]}, "run_times": {"this_property": ["Our DFT code, r²SCAN single point (12 atoms, 4×4×4 k-mesh): 5 s on 4 vCPUs (AMD EPYC).", "Our DFT code, HSE06 single point with band energies (12 atoms, 36 k-points, bands at 2 k-points): 25 s on 16 vCPUs (AMD EPYC).", "Our DFT code, r²SCAN single point with band energies (12 atoms, 100 k-points, bands at 4 k-points): 9 s on 4 vCPUs (AMD EPYC).", "Our DFT code, r²SCAN DFPT Γ-point phonons, permittivity and Born charges with their ground state (12 atoms, 4×4×4 k-mesh, further k-points of its own for the field's response): 20 s on 16 vCPUs (AMD EPYC).", "pydefect, finite-size charge corrections, 20 runs: 2 to 4 s each on 4 vCPUs, summing to 51 s.", "Its runs, timed or not, include those on the perfect crystal, and any on an element, but not those behind its hull of competing phases."]}}